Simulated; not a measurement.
{"subject": "Diffusion of one Mg adatom on Rh(100)", "series": ["Adatoms on Rh(100), in which the adatom changes", "Mg adatoms on metals' fcc (100) faces, in which the substrate's metal changes"], "substrate": "The cell has Rh₈₀ and one adatom, in 10.71 × 10.71 Å at 90°, and is 23.1 Å high. It was cut from the fcc crystal (a = 3.788 Å in r²SCAN+rVV10), with close-packed rows along x, and its lowest 32 atoms are held. The clean slab was relaxed in each semilocal method, also from one random shake, which found nothing lower by over 0.02 eV. No other reconstruction was tried, whatever the real face does.", "method": {"r²SCAN+rVV10": "Plane-wave PAW in the DFT code, with a cutoff of 450 eV (the middle of a smooth one), 3 × 3 k-points centred on Γ, Gaussian smearing of 0.15 eV extrapolated to zero, and a dipole correction. Sites and saddles were run without spin, unless a test of each found a lower magnetic state. Each site and saddle is converged to 0.03 eV/Å on DFT's own forces, and each saddle's DFT curvature along its path is negative or nearly zero, unless a doubt says otherwise. Forces had an SCF tolerance of 1e-6 eV an atom, which is looser than the default. Each energy had the default, and the program's search for lower electronic states.", "PBEsol": "Converged in the same way at its own lattice constant (-0.2%), with a cutoff of 420 eV. Its points began at r²SCAN+rVV10's, and it had no search of its own for other sites or paths.", "RPBE": "Converged in the same way at its own lattice constant (+1.7%), with a cutoff of 420 eV. Its points began at r²SCAN+rVV10's, and it had no search of its own for other sites or paths.", "search": "The learned potential PET-MAD-S v1.6.0, corrected to this case's 8 r²SCAN+rVV10 points, proposed the structures. From 5 unlike places it found 1 site and traced 1 path between sites, and 2 exchanges with one surface atom, of which DFT followed the lowest if it came within about 0.6 eV of the hops. Every energy here is DFT's, but which sites a saddle joins, and the stability of each point in other directions, rest on that corrected potential. An exchange that DFT didn't follow can still end far below the adatom's lowest site.", "left_out": "The energies have no zero-point or thermal part, and no spin–orbit coupling. The cell is neutral, and the surface has no defects but those named."}, "known_errors": ["Against 87 measured barriers on flat faces, mostly of metals, r²SCAN+rVV10's median error is 26% (0.08 eV), more often too high than too low, which misses our mark of 20%. Between cases that share an adatom or a substrate and differ by over 0.1 eV, it has the right order in 169 of 186 pairs, with a mean error of 47% of the mean difference. The measurements have errors too, and those of different laboratories sometimes differ severalfold. On the 67 that all three have, the median errors are 25% in r²SCAN+rVV10, 26% in PBEsol and 19% in RPBE.", "Against 26 measured adsorption energies of metal atoms, nearly all on metals, r²SCAN+rVV10's median error is 26% (0.53 eV; always guessing the measured median gives 15%), and it binds too strongly in 21. That misses our mark of 10%.", "A harder search from other starts, begun on another potential, was made for 24 random cases of this sort. It changed none of 31 barriers by over 0.03 eV, and 2 more had a value in only one of the searches. Rearranged structures are only met by chance, and it met one over 0.1 eV below the usual search's lowest in 1 of those cases. In one its lowest site was 1.6 eV (20%) higher.", "In 15 random cases on flat metals, two more layers with a finer k-mesh and more vacuum changed barriers by a mean of 0.01 eV (2% of their mean size) and at most 0.03 eV, and adsorption energies by a mean of 0.04 eV (1% or less of their mean size) and at most 0.14 eV. In 1 case the larger cell gave no barrier. In one more the two cells' lowest sites were unlike structures, 2.8 eV apart.", "In 11 random cases on flat metals, a wider cell changed barriers by a mean of 0.01 eV (3% of their mean size) and at most 0.07 eV, and adsorption energies by a mean of 0.04 eV (1% of their mean size) and at most 0.11 eV. In one more the two cells' lowest sites were unlike structures, 1.1 eV apart."], "meanings": "An adsorption energy is from the clean slab and the free atom, and is negative where the atom binds. A barrier for hopping is the highest saddle on the lowest route that was found from the adatom's lowest site to a copy of it, less that site's energy. A structure counts as rearranged, and not as a site, if an atom of the slab has left its place, or if the adatom lies over 2 Å below where it would touch the slab from above (by covalent radii).", "doubts": ["Some of these results are doubtful; see the notes after them."], "energies_eV": {"barrier for hopping, in the easiest direction": {"r²SCAN+rVV10": 0.538, "PBEsol": 0.524, "RPBE": 0.492}, "adsorption energy": {"r²SCAN+rVV10": -3.331, "PBEsol": -3.18, "RPBE": -2.5}}, "agreement_between_methods": ["The barrier for hopping spans 0.046 eV among these 3 methods, or 9% of their mean size.", "The adsorption energy spans 0.831 eV among these 3 methods, or 28% of their mean size.", "They agree on the sign of each energy that more than one of them gives."], "rates_per_second": {"about": "At 25, 100, 250 and 400 °C, for crossing one copy of that saddle from the site that its barrier counts from, by transition-state theory with no tunnelling or recrossing. Every method takes r²SCAN+rVV10's prefactors, which treat the adatom alone, on a held slab, as a quantum harmonic oscillator. The prefactors haven't been checked against measurements, and an error of 0.1 eV in a barrier changes a rate 49-fold at 25 °C and 5.6-fold at 400 °C.", "hopping, in the easiest direction": {"prefactor": "4.9e12, 4.8e12, 4.8e12, 4.8e12 (from vibrations of 4.9, 4.9 and 8.0 THz at the site, and 4.8 and 8.7 THz across the saddle)", "r²SCAN+rVV10": "3.9e3, 2.6e5, 3.2e7, 4.5e8", "PBEsol": "6.7e3, 4.0e5, 4.3e7, 5.7e8", "RPBE": "2.3e4, 1.1e6, 8.7e7, 9.9e8", "fastest_over_slowest": "6, 4.2, 2.8, 2.2"}}, "routes_in_r²SCAN+rVV10": {"barrier for hopping, in the easiest direction": "Routes of this height span the whole plane. On the corrected potential one of them has 1 move, of 2.7 Å, and advances by (0.0, 2.7) Å."}, "sites_and_saddles_in_r²SCAN+rVV10": {"lowest site": {"place": "a fourfold hollow", "nearest_neighbours_A": "4 Rh at 2.64", "height_over_the_clean_slab's_outermost_atom_A": 1.83, "most_displaced_atom_of_the_slab": "Rh, by 0.03 Å", "adatom's_Bader_charge_e": 1.36, "adatom's_Hirshfeld_moment_muB": 0.0, "change_in_the_work_function_eV": -0.69, "atoms_around_the_adatom_A": "Mg 0.00 0.00 0.00; Rh -1.36 -1.36 -1.82; Rh 1.36 -1.36 -1.82; Rh -1.36 1.36 -1.82; Rh 1.36 1.36 -1.82; Rh 0.00 0.00 -3.61"}, "saddle of the hop": {"energy_over_the_lowest_site_eV": 0.538, "place": "a bridge", "nearest_neighbours_A": "2 Rh at 2.50", "height_over_the_clean_slab's_outermost_atom_A": 2.06, "most_displaced_atom_of_the_slab": "Rh, by 0.05 Å", "adatom's_Bader_charge_e": 1.23, "adatom's_Hirshfeld_moment_muB": 0.0, "change_in_the_work_function_eV": -0.86, "adatom's_rough_share_of_the_motion_along_the_path": 0.98, "atoms_around_the_adatom_A": "Mg 0.00 0.00 0.00; Rh -1.37 0.00 -2.09; Rh 1.37 0.00 -2.09; Rh -1.34 -2.67 -2.04; Rh -1.34 2.67 -2.04; Rh 1.34 2.67 -2.04; Rh 1.34 -2.67 -2.04; Rh 0.00 1.35 -3.87; Rh 0.00 -1.35 -3.87"}}, "clean_surface": {"work_function_eV": {"r²SCAN+rVV10": 5.21, "PBEsol": 5.24, "RPBE": 4.9}, "top_layer's_d_band_centre_from_the_Fermi_level_eV": {"r²SCAN+rVV10": {"Rh": -1.83}}}, "free_atom": {"moment_muB": {"r²SCAN+rVV10": 0.0, "PBEsol": 0.0, "RPBE": 0.0}}, "notes_on_the_results": {"doubts": ["For the lowest site, saddle of the hop and clean slab, the program warned in r²SCAN+rVV10 that it couldn't rule out a lower magnetic state."]}, "run_times": ["r²SCAN+rVV10 relaxation of a bulk metal in the DFT code (1 atoms): 9 s on 8 vCPUs (AMD EPYC).", "r²SCAN+rVV10 relaxation of a clean slab (80 atoms): 1,579 s on 16 vCPUs (AMD EPYC).", "search for sites and paths on the learned potential PET-MAD-S v1.6.0 (81 atoms): 97 s on 8 vCPUs (Intel Xeon).", "r²SCAN+rVV10 single points that steer the search in the DFT code (81 atoms): 16 s on one H100.", "search for sites and paths on the learned potential PET-MAD-S v1.6.0, corrected to the DFT points so far, 2 runs (81 atoms): 231 to 269 s each on 8 vCPUs (AMD EPYC, Intel Xeon).", "r²SCAN+rVV10 points that settle a minimum, and its search for lower states, in the DFT code (81 atoms): 128 s on one H100.", "r²SCAN+rVV10 points that settle a saddle, and its search for lower states, in the DFT code (81 atoms): 105 s on one H100.", "r²SCAN+rVV10 single point of a clean slab, with the search for lower states, in the DFT code (80 atoms): 1,683 s on 16 vCPUs (AMD EPYC).", "r²SCAN+rVV10 states of a free atom in the DFT code (1 atoms): 36 s on 8 vCPUs (AMD EPYC).", "r²SCAN+rVV10 single points for the adatom's vibrations in the DFT code, 2 runs (81 atoms): 20 s each on one H100.", "PBEsol relaxation of a bulk metal in the DFT code (1 atoms): 8 s on 8 vCPUs (AMD EPYC).", "PBEsol relaxation of a clean slab, 2 runs (80 atoms): 23 to 301 s each on 16 vCPUs (AMD EPYC).", "PBEsol single point of a clean slab, with the search for lower states, in the DFT code (80 atoms): 259 s on 16 vCPUs (AMD EPYC).", "PBEsol states of a free atom in the DFT code (1 atoms): 6 s on 8 vCPUs (AMD EPYC).", "PBEsol points that settle a minimum, and its search for lower states, in the DFT code (81 atoms): 28 s on one H100.", "PBEsol points that settle a saddle, and its search for lower states, in the DFT code (81 atoms): 48 s on one H100.", "RPBE relaxation of a bulk metal in the DFT code (1 atoms): 8 s on 8 vCPUs (AMD EPYC).", "RPBE relaxation of a clean slab, 2 runs (80 atoms): 21 to 274 s each on 16 vCPUs (AMD EPYC).", "RPBE single point of a clean slab, with the search for lower states, in the DFT code (80 atoms): 300 s on 16 vCPUs (AMD EPYC).", "RPBE states of a free atom in the DFT code (1 atoms): 7 s on 8 vCPUs (AMD EPYC).", "RPBE points that settle a minimum, and its search for lower states, in the DFT code (81 atoms): 27 s on one H100.", "RPBE points that settle a saddle, and its search for lower states, in the DFT code (81 atoms): 36 s on one H100."]}